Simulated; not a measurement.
{"formula": "BaSrSnO4", "space_group": "Cmcm", "property": "dielectric response", "method": {"name": "r²SCAN perturbation theory, at 0 K", "program": "dft", "known_error": "In our tests against measurements, in r²SCAN, electronic permittivities of main-group and closed-shell compounds were typically 4% too high (65 crystals)."}, "notes": ["The indices and the reflectance, at normal incidence, hold well below the gap and above the vibrations, and the polarisability is by Clausius and Mossotti's relation. A single permittivity is a mean over directions, and the single index and the reflectance follow from the mean electronic permittivity. The principal indices are listed lowest first, and the birefringence is their spread.", "Tensors have x along a and y in the plane of a and b, and a Born tensor is that of the atom at its site's listed position, with a row for each direction of the field. An element's sites are numbered in the structure's order.", "The listed frequencies are harmonic, at Γ and transverse, with each degenerate set given once, and a negative one is imaginary. Stability away from Γ wasn't calculated.", "The values leave out spin–orbit coupling.", "The remaining notes are on the crystal's structure and ground state.", "The gap in r²SCAN is typically 20 to 30% too narrow, by our tests."], "caution": "Some of these results are doubtful; see the notes after them.", "structure": {"cell": {"a": 5.811, "b": 12.981, "c": 5.814}, "sites": [["Ba", "4c", 0, 0.1009, 0.25], ["Sr", "4c", 0, 0.3935, 0.25], ["Sn", "4c", 0, 0.7478, 0.25], ["O", "4c", 0, 0.5872, 0.25], ["O", "4c", 0, 0.9057, 0.25], ["O", "8d", 0.25, 0.25, 0]], "relaxed_in": "r²SCAN", "starting_structure": "a calculated one from the Alexandria database"}, "values": {"static_permittivity": null, "electronic_permittivity": 3.83, "ionic_permittivity": null, "refractive_index": 1.96, "principal_refractive_indices": [1.947, 1.947, 1.975], "birefringence": 0.028, "reflectance_below_the_gap": 0.105, "electronic_polarisability_Å3_per_formula_unit": 12.7, "static_permittivity_tensor": null, "electronic_permittivity_tensor": [[3.79, 0, 0], [0, 3.9, 0], [0, 0, 3.79]], "born_charges_e": [{"site": "Ba", "mean": 2.66, "tensor": [[2.49, 0, 0], [0, 2.96, 0], [0, 0, 2.54]]}, {"site": "Sr", "mean": 2.48, "tensor": [[2.41, 0, 0], [0, 2.67, 0], [0, 0, 2.38]]}, {"site": "Sn", "mean": 4.12, "tensor": [[4.34, 0, 0], [0, 3.68, 0], [0, 0, 4.33]]}, {"site": "O1", "mean": -2.27, "tensor": [[-2.16, 0, 0], [0, -2.75, 0], [0, 0, -1.9]]}, {"site": "O2", "mean": -2.33, "tensor": [[-1.87, 0, 0], [0, -2.97, 0], [0, 0, -2.13]]}, {"site": "O3", "mean": -2.34, "tensor": [[-2.6, -0.05, -0.63], [-0.13, -1.8, 0.07], [-0.64, 0.12, -2.61]]}], "infrared_active_frequencies_cm-1": [-53, -42, 111, 118, 125, 140, 149, 165, 218, 229, 260, 263, 330, 341, 348, 382, 456, 538, 654, 654, 752], "permittivity_that_each_adds": null, "other_optical_frequencies_cm-1": [67, 67, 68, 98, 110, 116, 175, 196, 208, 223, 244, 245, 267, 321, 333, 506, 547, 566], "highest_polar_longitudinal_frequency_cm-1": 753}, "ground_state": {"method": "r²SCAN", "program": "dft", "energy_above_hull_meV_per_atom": 18, "magnetic_order": "none"}, "notes_on_the_results": {"notes": ["The static permittivity is too unsure to count as a result. A vibration at Γ is imaginary, at 53i cm⁻¹, so in r²SCAN the crystal would distort, unless zero-point motion or heat holds it. The ions' response holds only at a minimum. Moving the atoms along the vibration at 53i cm⁻¹ would lower the space group to Cmc2_1. From the electrons and the real vibrations alone, the static permittivity would be 16.8 along a, 13.0 along b and 19.8 along c, with a mean of 16.5. That leaves out a polar vibration that came out imaginary or at zero, so a real crystal's value may be far higher for a field along that vibration's dipole.", "The lowest optical vibration's kinetic energy is 76% O and 21% Sr, and the highest one's 100% O.", "By site, the lowest vibration's kinetic energy is 46% O1, 22% O3 and 21% Sr.", "The structure's symmetry forbids piezoelectricity."]}, "run_times": {"this_property": ["r²SCAN DFPT Γ-point phonons, permittivity and Born charges with their ground state (14 atoms, 48 k-points, further k-points of its own for the field's response): 29 s on 16 vCPUs (AMD EPYC)."]}}